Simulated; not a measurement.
{"formula": "Y4ZrSb5", "space_group": "I4/mmm", "property": "electric field gradients and quadrupole couplings", "method": {"name": "r²SCAN+rVV10", "program": "dft", "known_error": "In our tests on 74 crystals, 83 quadrupole couplings of various elements lay typically 10% from the measured ones, and within 25% four times in five, though small ones can be far off."}, "notes": ["The gradients are for atoms at rest. Vzz is the tensor's principal value of largest size. A coupling is the size of eQVzz/h, for the isotope's tabulated quadrupole moment Q (Stone, IAEA, INDC(NDS)-0833, 2021). A site's number counts its element's sites in the structure's order.", "Spin–orbit coupling is left out, which can move the gradients at and beside Sb. In our tests it moved some heavy elements' by next to nothing, and Bi's in Bi₂Se₃ by over half."], "caution": "Some of these results are doubtful; see the notes after them.", "values": {"sites": {"Y1": {"Vzz_1e21_V_per_m2": 2.28, "asymmetry": 0.0}, "Y2": {"Vzz_1e21_V_per_m2": 0.06, "asymmetry": 0.0}, "Zr": {"Vzz_1e21_V_per_m2": -5.35, "asymmetry": 0.0, "isotope": "91Zr", "quadrupole_coupling_size_MHz": 22.8, "highest_NQR_line_MHz": 6.83}, "Sb1": {"Vzz_1e21_V_per_m2": -9.53, "asymmetry": 0.0, "Vzz_axis": "along c (towards a neighbouring Y)", "isotope": "121Sb", "quadrupole_coupling_size_MHz": 125, "highest_NQR_line_MHz": 37.5}, "Sb2": {"Vzz_1e21_V_per_m2": 2.34, "asymmetry": 0.0, "Vzz_axis": "along c (along its bonds to Y and Zr)", "isotope": "121Sb", "quadrupole_coupling_size_MHz": 30.7, "highest_NQR_line_MHz": 9.21}, "Sb3": {"Vzz_1e21_V_per_m2": 2.32, "asymmetry": 0.0, "Vzz_axis": "along c (towards a neighbouring Y)", "isotope": "121Sb", "quadrupole_coupling_size_MHz": 30.5, "highest_NQR_line_MHz": 9.14}}}, "structure": {"cell": {"a": 4.315, "c": 30.496}, "sites": [["Y", "4e", 0, 0, 0.1986], ["Y", "4e", 0, 0, 0.4007], ["Zr", "2a", 0, 0, 0], ["Sb", "2b", 0, 0, 0.5], ["Sb", "4e", 0, 0, 0.0966], ["Sb", "4e", 0, 0, 0.3001]], "relaxed_in": "r²SCAN+rVV10", "starting_structure": "a calculated one from the Alexandria database"}, "ground_state": {"method": "r²SCAN+rVV10", "program": "dft", "energy_above_hull_meV_per_atom": 40, "magnetic_order": "none"}, "notes_on_the_results": {"notes": ["By Löwdin's projections, Sb1's p orbital along the axis of Vzz holds 1.33 electrons, and the two across it 1.28 each on average; Sb2's p orbital along the axis of Vzz holds 1.31 electrons, and the two across it 1.33 each on average; Sb3's p orbital along the axis of Vzz holds 1.32 electrons, and the two across it 1.34 each on average. These counts move charge from anions to cations, so they compare only between sites with like neighbours, and to about 0.03 electron. In our tests an imbalance of under 0.2 electron followed the gradient poorly.", "At Y1, Y2 and Zr, a coarser mesh of k-points may change the gradient by up to a quarter, or by 0.04 × 10²¹ V/m² where it is small."]}, "run_times": {"this_property": ["r²SCAN+rVV10 single point with electric field gradients, 2 runs (10 atoms): 10 s (675 k-points) and 13 s (1,600 k-points) on 16 vCPUs (AMD EPYC).", "r²SCAN+rVV10 single point (10 atoms, 324 k-points): 26 s on 4 vCPUs (AMD EPYC).", "Together these used 7.9 vCPU-minutes."]}}